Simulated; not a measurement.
{"formula": "ZnSiAsP", "space_group": "I2_12_12_1", "property": "point defect", "of": {"defect": "Co on Zn's site"}, "method": {"name": "r²SCAN supercell at one k-point, searched from several starting structures in PBEsol, corrected for its size, and set against HSE06's band edges", "program": "VASP 6.6.1, with our DFT code for the band edges and the permittivity, and pydefect 0.10.1 for the correction", "known_error": "Twenty-nine levels of Ti to Cu, nearly all in tetrahedral semiconductors, were 0.2 eV from measured ones on average, but both in gaps of over 3.5 eV were 0.8 too high; formation energies were 0.5 eV off for Schottky and Frenkel pairs, nearly all in halides, and a like calculation of neutral oxygen vacancies was 0.8 eV off."}, "notes": ["The remaining notes are on the crystal's structure and ground state.", "The gap in r²SCAN is typically 20 to 30% too narrow, by our tests."], "caution": "Some of these results are doubtful; see the notes after them.", "structure": {"cell": {"a": 5.471, "b": 5.509, "c": 10.694}, "sites": [["Zn", "4c", 0, 0.25, 0.1175], ["Si", "4c", 0, 0.25, 0.6213], ["As", "4a", 0.26, 0, 0.25], ["P", "4b", 0.25, 0.5197, 0]], "relaxed_in": "r²SCAN", "starting_structure": "a calculated one from the Materials Project"}, "values": {"host_band_gap_eV": 1.81, "stable_charges": [0, -1], "further_charges_may_be_stable": true, "transition_levels": [{"charges": "0/-1", "above_valence_band_eV": 1.21, "below_conduction_band_eV": 0.6}], "formation_energy_with_fermi_level_at_valence_band_top_eV": {"+3": 1.57, "+2": 1.56, "+1": 1.04, "0": 0.97, "-1": 2.18, "-2": 4.5}, "formation_energy_with_fermi_level_in_mid_gap_eV": 0.97, "growth_for_these_energies": {"favours_the_defect": "most", "chemical_potentials_from_elements_at_0_K_eV": {"Co": -0.94, "Zn": -0.75}, "in_equilibrium_with": ["the phases into which the crystal would decompose, in its place", "solid ZnSiAs₂ from the Materials Project", "solid ZnSiP₂ from the Materials Project", "solid SiAs (structure by analogy)", "solid CoP₃ from the Materials Project", "solid CoSi₂ from the Materials Project"]}, "unpaired_electrons": {"0": 3, "-1": 2}, "capture_of_a_carrier": {"charge_before": -1, "captures": "hole", "zero_phonon_line_eV": 1.21, "relaxation_energy_eV": 0.18, "mean_phonon_energy_meV": 29, "huang_rhys_factor": 6.1, "classical_barrier_to_nonradiative_capture_eV": 1.46, "emission_peak_if_radiative_eV": 1.03, "emission_width_at_300_K_eV": 0.24}}, "ground_state": {"method": "r²SCAN", "program": "our DFT code", "energy_above_hull_meV_per_atom": 8, "magnetic_order": "none"}, "notes_on_the_results": {"notes": ["Charges from +3 to −3 were calculated, in a supercell of 48 atoms whose images lie 10.2 Å apart. There, at one mean-value k-point, away from Γ, VASP relaxed 35 defect structures with PBEsol, and then, with r²SCAN, the best at each charge that the defect held. A relaxation stops, often at its first step in the second functional, once it is predicted to gain under 4 meV more in the first or 8 meV in the second, and that gain is counted. One that runs out of steps may have up to 50 meV left. The size correction (after Kumagai and Oba) uses a static permittivity of 11.9.", "Aligned by the mean electrostatic potential, HSE06's valence-band top lies 0.27 eV below r²SCAN's, and its conduction-band bottom 0.13 eV above r²SCAN's, whose gap is 1.41 eV with the supercell's settings. Unless it is said below, a deep level stays put while those edges move, so its depth changes by that edge's shift.", "No positive state was found to be stable in the gap (though the crossing (+1/0) lies only 0.07 eV inside the valence band).", "At a charge of 0, with three unpaired electrons and 86% of the atoms' spin on one Co, it has 2 P at 2.29 Å and 2 As at 2.37 Å, where Zn had 2 P at 2.38 Å and 2 As at 2.44 Å. At a charge of −1, with two unpaired electrons and 94% of the atoms' spin on one Co, it has 2 P at 2.23 Å and 2 As at 2.38 Å, where Zn had 2 P at 2.38 Å and 2 As at 2.44 Å.", "These energies put the crystal 8 meV per atom above its competing phases of other formulas, which is within the functional's error, so it is taken as level with them, which narrows the chemical potentials' range or fixes them.", "At a charge of −1 the defect can capture a hole from the valence-band top, which frees 1.21 eV. The atoms then move, by 2.1 amu^½ Å in mass-weighted distance, and give 0.18 eV to phonons, so the emission peaks at 1.03 eV. Of that relaxation, 0.03 eV is the correction for the cell's size, mostly for the ions' polarisation beyond it. The motion and its forces are only those within the cell. By the forces that set off that motion, the phonons' mean energy is 29 meV, and so the Huang–Rhys factor is 6.1. That makes the band 0.17 eV wide at half its height in the cold, and 0.24 eV at 300 K. The two states' parabolas cross 1.5 eV up, which is the classical barrier to capture without light. Any error in HSE06's gap passes into these energies. Stiff modes rule the phonons' mean energy, so the Huang–Rhys factor is a lower bound. This isn't the light of a transition within Co's own d or f shells, which wasn't calculated. In our tests in GaN, this method's emission peaks were 0.15 to 0.9 eV too low.", "Where Co has a partly filled d or f shell, its levels are less sure, since r²SCAN misplaces such a shell. At a charge of +1 the defect misses being stable only because an empty level with a wide orbital is taken to move with the valence-band top. If that level is really the defect's own, the defect may turn positive in the gap after all.", "With the Fermi level at the valence-band top, the formation energy is 7.10 eV at a charge of −3. By these runs that charge is never stable, and in a larger cell the defect may not keep it.", "At a charge of +2 and +1, where it isn't stable, the last carriers may be the band's own, which only so small a cell holds near the defect. Only the nearest neighbours are listed, so longer bonds may be left out."]}, "run_times": {"this_property": ["Our DFT code, r²SCAN single point (8 atoms, 72 k-points): 11 s on 4 vCPUs (Intel Xeon Platinum 8259CL).", "Our DFT code, HSE06 single point with band energies (8 atoms, 5×5×5 k-mesh, bands at 3 k-points): 69 s on 16 vCPUs (AMD EPYC).", "Our DFT code, r²SCAN single point with band energies (8 atoms, 128 k-points, bands at 4 k-points): 10 s on 4 vCPUs (AMD EPYC).", "Our DFT code, r²SCAN DFPT Γ-point phonons, permittivity and Born charges with their ground state (8 atoms, 128 k-points, 432-point k-mesh for the density and further k-points of its own for the field's response): 43 s on 16 vCPUs (AMD EPYC).", "pydefect, finite-size charge corrections, 39 runs: 2 to 3 s each on 4 vCPUs, summing to 81 s.", "Its runs, timed or not, include those on the perfect crystal, and any on an element, but not those behind its hull of competing phases."]}}